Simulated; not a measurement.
{"formula": "HoCuS2", "space_group": "Pnma", "property": "infrared spectrum", "method": {"name": "r²SCAN, from the harmonic vibrations at Γ and the Born charges", "program": "our DFT code", "known_error": "In our tests of r²SCAN on 200 measured infrared and Raman lines of 41 crystals, half of the frequencies were within 1.6% and nine in ten within 7%, soft ones worst, but no intensity was compared with a measurement; none of those tests used our PAW files with 4f in the core."}, "notes": ["By symmetry, the optical modes are 8Ag + 4B1g + 8B2g + 4B3g, seen in Raman spectra alone; 7B1u + 3B2u + 7B3u, seen in infrared spectra alone; and 4Au, seen in neither.", "Only a few kinds of bond are examined in naming a mode's motion, so it may also stretch others.", "The lines are at their harmonic, transverse frequencies. Stability away from Γ wasn't calculated. Intensities are areas, averaged over directions and for a mole of the formula as it's written. A relative one has the largest as 100, and is null where symmetry forbids the line. Brackets give the direction of the field that is absorbed. Only the main shares of the kinetic energy are given.", "The remaining notes are on the crystal's structure and ground state.", "Ho is calculated as trivalent, with its 4f electrons held in the core, so their moment and levels are left out. Its PAW file is pslibrary's, regenerated with an added f projector that was set by agreement with VASP.", "r²SCAN puts Cu's and Ag's filled d levels too high, so such a compound's gap is typically 0.6 to 1.1 eV too narrow, and can close."], "structure": {"cell": {"a": 13.345, "b": 3.925, "c": 6.225}, "sites": [["Ho", "4c", 0.1342, 0.25, 0.0009], ["Cu", "4c", 0.4562, 0.25, 0.1225], ["S", "4c", 0.2965, 0.25, 0.258], ["S", "4c", 0.4606, 0.25, 0.7452]], "relaxed_in": "r²SCAN", "starting_structure": "a measured one from the Crystallography Open Database"}, "values": {"infrared_active_lines": 17, "strongest_line_cm-1": 194, "its_intensity_km_per_mol": 513, "total_intensity_km_per_mol": 1446, "highest_polar_longitudinal_frequency_cm-1": 370, "lines": [{"frequency_cm-1": 35, "symmetry": "Au", "relative_intensity": null, "raman_active": false, "kinetic_energy": "Ho 53%, Cu 29%, S 17%"}, {"frequency_cm-1": 53, "symmetry": "Ag", "relative_intensity": null, "raman_active": true, "kinetic_energy": "Ho 68%, S 19%"}, {"frequency_cm-1": 63, "symmetry": "B3g", "relative_intensity": null, "raman_active": true, "kinetic_energy": "Ho 84%"}, {"frequency_cm-1": 63, "symmetry": "B3u (∥ a)", "relative_intensity": 0, "raman_active": false, "kinetic_energy": "Cu 45%, Ho 36%, S 19%"}, {"frequency_cm-1": 67, "symmetry": "B1g", "relative_intensity": null, "raman_active": true, "kinetic_energy": "Ho 83%"}, {"frequency_cm-1": 69, "symmetry": "B2u (∥ b)", "relative_intensity": 0, "raman_active": false, "kinetic_energy": "Cu 74%, Ho 23%"}, {"frequency_cm-1": 69, "symmetry": "Au", "relative_intensity": null, "raman_active": false, "kinetic_energy": "Cu 67%, Ho 30%"}, {"frequency_cm-1": 76, "symmetry": "B1u (∥ c)", "relative_intensity": 1, "raman_active": false, "kinetic_energy": "Cu 81%, S 17%"}, {"frequency_cm-1": 77, "symmetry": "B2g", "relative_intensity": null, "raman_active": true, "kinetic_energy": "Cu 64%, Ho 21%, S 15%"}, {"frequency_cm-1": 78, "symmetry": "Ag", "relative_intensity": null, "raman_active": true, "kinetic_energy": "Cu 61%, Ho 30%"}, {"frequency_cm-1": 83, "symmetry": "B1g", "relative_intensity": null, "raman_active": true, "kinetic_energy": "Cu 87%"}, {"frequency_cm-1": 83, "symmetry": "B3g", "relative_intensity": null, "raman_active": true, "kinetic_energy": "Cu 91%"}, {"frequency_cm-1": 86, "symmetry": "B2g", "relative_intensity": null, "raman_active": true, "kinetic_energy": "Cu 59%, Ho 30%"}, {"frequency_cm-1": 91, "symmetry": "B3u (∥ a)", "relative_intensity": 5, "raman_active": false, "kinetic_energy": "Cu 66%, Ho 28%"}, {"frequency_cm-1": 92, "symmetry": "Ag", "relative_intensity": null, "raman_active": true, "kinetic_energy": "Cu 79%"}, {"frequency_cm-1": 100, "symmetry": "B1u (∥ c)", "relative_intensity": 1, "raman_active": false, "kinetic_energy": "Ho 84%"}, {"frequency_cm-1": 105, "symmetry": "B2g", "relative_intensity": null, "raman_active": true, "kinetic_energy": "Ho 70%, Cu 23%"}, {"frequency_cm-1": 124, "symmetry": "B1u (∥ c)", "relative_intensity": 1, "raman_active": false, "kinetic_energy": "Cu 64%, Ho 32%"}, {"frequency_cm-1": 129, "symmetry": "B2g", "relative_intensity": null, "raman_active": true, "kinetic_energy": "Ho 66%, Cu 30%"}, {"frequency_cm-1": 139, "symmetry": "Ag", "relative_intensity": null, "raman_active": true, "kinetic_energy": "Ho 79%, Cu 16%"}, {"frequency_cm-1": 147, "symmetry": "B3u (∥ a)", "relative_intensity": 2, "raman_active": false, "kinetic_energy": "Ho 59%, Cu 40%"}, {"frequency_cm-1": 194, "symmetry": "B2u (∥ b)", "relative_intensity": 100, "raman_active": false, "kinetic_energy": "S 79%, Ho 18%", "motion": "stretches Cu–S"}, {"frequency_cm-1": 200, "symmetry": "Au", "relative_intensity": null, "raman_active": false, "kinetic_energy": "S 84%", "motion": "stretches Cu–S"}, {"frequency_cm-1": 206, "symmetry": "B3u (∥ a)", "relative_intensity": 51, "raman_active": false, "kinetic_energy": "S 77%, Cu 16%", "motion": "stretches Cu–S"}, {"frequency_cm-1": 214, "symmetry": "Ag", "relative_intensity": null, "raman_active": true, "kinetic_energy": "S 76%, Cu 19%", "motion": "stretches Cu–S"}, {"frequency_cm-1": 216, "symmetry": "B1u (∥ c)", "relative_intensity": 51, "raman_active": false, "kinetic_energy": "S 72%, Cu 17%", "motion": "stretches Cu–S"}, {"frequency_cm-1": 229, "symmetry": "B2g", "relative_intensity": null, "raman_active": true, "kinetic_energy": "S 94%"}, {"frequency_cm-1": 231, "symmetry": "B3g", "relative_intensity": null, "raman_active": true, "kinetic_energy": "S 89%"}, {"frequency_cm-1": 235, "symmetry": "Ag", "relative_intensity": null, "raman_active": true, "kinetic_energy": "S 91%"}, {"frequency_cm-1": 238, "symmetry": "B1g", "relative_intensity": null, "raman_active": true, "kinetic_energy": "S 93%"}, {"frequency_cm-1": 240, "symmetry": "B1u (∥ c)", "relative_intensity": 6, "raman_active": false, "kinetic_energy": "S 94%", "motion": "stretches Cu–S"}, {"frequency_cm-1": 241, "symmetry": "B1g", "relative_intensity": null, "raman_active": true, "kinetic_energy": "S 92%", "motion": "stretches Cu–S"}, {"frequency_cm-1": 242, "symmetry": "B3g", "relative_intensity": null, "raman_active": true, "kinetic_energy": "S 95%", "motion": "stretches Cu–S"}, {"frequency_cm-1": 242, "symmetry": "B3u (∥ a)", "relative_intensity": 8, "raman_active": false, "kinetic_energy": "S 87%", "motion": "stretches Cu–S"}, {"frequency_cm-1": 242, "symmetry": "B2u (∥ b)", "relative_intensity": 4, "raman_active": false, "kinetic_energy": "S 96%"}, {"frequency_cm-1": 243, "symmetry": "B2g", "relative_intensity": null, "raman_active": true, "kinetic_energy": "S 82%, Cu 16%", "motion": "stretches Cu–S"}, {"frequency_cm-1": 246, "symmetry": "Au", "relative_intensity": null, "raman_active": false, "kinetic_energy": "S 96%"}, {"frequency_cm-1": 253, "symmetry": "B3u (∥ a)", "relative_intensity": 4, "raman_active": false, "kinetic_energy": "S 90%"}, {"frequency_cm-1": 271, "symmetry": "B1u (∥ c)", "relative_intensity": 13, "raman_active": false, "kinetic_energy": "S 86%", "motion": "stretches Cu–S"}, {"frequency_cm-1": 318, "symmetry": "Ag", "relative_intensity": null, "raman_active": true, "kinetic_energy": "S 96%", "motion": "stretches Cu–S"}, {"frequency_cm-1": 318, "symmetry": "B2g", "relative_intensity": null, "raman_active": true, "kinetic_energy": "S 96%", "motion": "stretches Cu–S"}, {"frequency_cm-1": 325, "symmetry": "Ag", "relative_intensity": null, "raman_active": true, "kinetic_energy": "S 93%"}, {"frequency_cm-1": 328, "symmetry": "B1u (∥ c)", "relative_intensity": 13, "raman_active": false, "kinetic_energy": "S 95%"}, {"frequency_cm-1": 348, "symmetry": "B3u (∥ a)", "relative_intensity": 21, "raman_active": false, "kinetic_energy": "S 97%"}, {"frequency_cm-1": 369, "symmetry": "B2g", "relative_intensity": null, "raman_active": true, "kinetic_energy": "S 92%"}]}, "ground_state": {"method": "r²SCAN", "program": "our DFT code", "energy_above_hull_meV_per_atom": 0, "magnetic_order_without_4f_moments": "none"}, "notes_on_the_results": {"notes": ["The Born charges, as means over directions and each element's atoms, are 4.16 for Ho, 0.62 for Cu and −2.39 for S. A line's dipole needn't follow from the mean Born charges, since their principal values run from −3.48 to −1.39 for S."]}, "run_times": {"this_property": ["Our DFT code, r²SCAN DFPT Γ-point phonons, permittivity and Born charges with their ground state (16 atoms, 48 k-points, 384-point k-mesh for the field's response in a reduced basis): 8.2 min on 16 vCPUs (AMD EPYC)."]}}